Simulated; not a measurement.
{"formula": "BaWF6", "space_group": "C2/m", "property": "band gap", "method": {"name": "HSE06, without phonons or spin–orbit coupling", "program": "dft", "known_error": "In our one test on a magnet of a 4d or 5d metal HSE06's gap was about 2 eV wider than the measured one, and in 44 magnetic insulators of 3d metals it missed by 0.7 eV on average."}, "notes": ["Those differ slightly, which adds to the error of any difference between the runs, and can by itself fail a check.", "The least direct gap is taken within one spin.", "HSE06's band edges were sought on its k-mesh, at points where the ground state's bands lie at or near their edges, and where its own levels pointed to a narrower gap. So a place that symmetry doesn't fix is usually taken from those bands, and is only rough.", "Spin–orbit coupling, which is left out, may change this gap.", "An atomic sphere holds only a third to three quarters of a 4d or 5d ion's spin.", "Coordinates of k are in the reciprocal axes of the conventional cell.", "The remaining notes are on the crystal's structure and ground state.", "The gap in r²SCAN+U may be too narrow, but a U on Mo or W can also open a gap in a crystal that is really a metal.", "The magnetic orders were compared without spin–orbit coupling, which is strong on W, and can change which is lowest.", "r²SCAN+U can choose the wrong magnetic order, or give one to a crystal that really has none.", "With a U, an order of the d orbitals can distort a crystal far more than it really does."], "caution": "The crystal's structure or ground state is in some doubt; see the notes after the results.", "values": {"band_gap_eV": 2.21, "gap_type": "indirect", "valence_top_at": "Γ", "conduction_bottom_at": "zone-boundary point k = (0.5, 0.5, −0.5)", "least_direct_gap_eV": 2.26, "least_direct_gap_at": "near k = (0, 0.49, 0.5)", "band_gap_with_spin_orbit_eV": null, "sizes_of_the_largest_moments_within_atomic_spheres_μB": {"W": 0.92}}, "structure": {"cell": {"a": 6.744, "b": 7.621, "c": 4.789, "beta": 101.02}, "sites": [["Ba", "2a", 0, 0, 0], ["W", "2d", 0, 0.5, 0.5], ["F", "4i", 0.2111, 0, 0.5643], ["F", "8j", 0.1077, 0.3231, 0.7836]], "relaxed_in": "r²SCAN+U (U = 3 eV on W)", "starting_structure": "a calculated one, made by putting other elements into a structure from the Materials Project or the Crystallography Open Database and relaxing it with the learned potential PET-OMat"}, "ground_state": {"method": "r²SCAN+U", "program": "dft", "energy_above_hull_meV_per_atom": 0, "band_gap_eV": 2.44, "band_gap_with_spin_orbit_eV": 2.45, "magnetic_order": "ferromagnetic", "kind_of_order_is_decided_in_this_method": false}, "notes_on_the_results": {"notes": ["Both edges belong to the majority spin.", "HSE06 with spin–orbit coupling isn't set up here for magnets. The change that the coupling makes in r²SCAN+U would leave a gap of 2.22 eV, but what it does to this partly filled shell there needn't hold in HSE06.", "The remaining notes are on the crystal's structure and ground state.", "The crystal's relaxation began in space group R-3m with 8 atoms in the primitive cell, and didn't keep that symmetry.", "Learned potentials relaxed some other structures of this formula and put them higher, and DFT didn't calculate them, so one may still be lower.", "The lowest calculated mixture of competing phases rests on the fitted energy of W, with which that metal's compounds are usually off by 0.1 eV for each of its atoms, and seldom by over 0.3. Alloys and other metal-rich compounds of W are left out in r²SCAN+U, and one of them might lower the mixture.", "The magnetic order is undecided, since the lowest states are too close to rank with confidence.", "The gap depends on the order: in r²SCAN+U and on the same k-points, another state, with opposed spins and no net moment, has a gap that is 0.05 eV wider."]}, "run_times": {"this_property": ["HSE06 single point with band energies (8 atoms, 60 k-points, bands at 7 k-points, spin-polarised): 33 s on 16 vCPUs (AMD EPYC).", "PBEsol+U single point, 2 runs (8 atoms, 3×3×3 k-mesh, spin-polarised): 7 s each on 4 vCPUs (AMD EPYC).", "PBEsol+U search for the lowest filling of the orbitals (8 atoms, 3×3×3 k-mesh, spin-polarised, light settings): 15 s on 4 vCPUs (AMD EPYC).", "HSE06 single point with band energies (8 atoms, 60 k-points, bands at 7 k-points, spin-polarised): 1.9 min on 16 vCPUs (AMD EPYC).", "Together these used 40 vCPU-minutes."]}}